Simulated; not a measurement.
{"formula": "WPd2", "space_group": "Immm", "property": "plasma frequency and Fermi velocity", "method": {"name": "r²SCAN", "program": "The DFT code and BoltzTraP2 26.3.1", "known_error": "In our tests on 28 metals, its plasma frequencies missed the measured ones by 13% in the median and were mostly too high, most of all in the magnets Fe and FeSn, at 1.7 and 2.6 times the measured."}, "notes": ["BoltzTraP2 interpolated the bands from 711 irreducible k-points. The sums over the Fermi surface are at 300 K, without spin–orbit coupling. The plasma frequency is Drude's, unscreened. All electrons are taken to have one mean free path λ, which isn't calculated. Correlations that make electrons heavier are left out."], "values": {"plasma_frequency_eV": 5.58, "rms_fermi_velocity_1e5_m_per_s": 5.61, "resistivity_times_mean_free_path_1e-16_ohm_m2": 9.79, "lowest_plasma_frequency_eV": 3.92, "highest_plasma_frequency_eV": 7.2, "resistivity_times_mean_free_path_along_best_axis_1e-16_ohm_m2": 6.36, "resistivity_times_mean_free_path_along_worst_axis_1e-16_ohm_m2": 18.6}, "structure": {"cell": {"a": 2.754, "b": 3.937, "c": 8.206}, "sites": [["W", "2a", 0, 0, 0], ["Pd", "4i", 0, 0, 0.3349]], "relaxed_in": "r²SCAN", "starting_structure": "a calculated one, made by putting other elements into a structure from the Materials Project or the Crystallography Open Database and relaxing it with the learned potential PET-OMat"}, "ground_state": {"method": "r²SCAN", "program": "dft", "energy_above_hull_meV_per_atom": 43, "magnetic_order": "none"}, "notes_on_the_results": {"notes": ["The plasma frequency is 7.20 eV along a, 5.10 along b and 3.92 along c, with a root mean square of 5.58.", "The resistivity times λ is 6.36 × 10⁻¹⁶ Ω m² along a, 10.5 along b and 18.6 along c, with a harmonic mean of 9.79."]}, "run_times": {"this_property": ["r²SCAN single point with band energies, 3 runs (3 atoms, 960 k-points): from 10 s (bands at 249 k-points) to 14 s (bands at 711 k-points) on 4 vCPUs (AMD EPYC), summing to 35 s.", "BoltzTraP2, band interpolation and Boltzmann transport, 2 runs (3 atoms, 4 bands): 10 s (249 irreducible k-points) and 13 s (711 irreducible k-points) on 4 vCPUs (AMD EPYC).", "Together these used 3.9 vCPU-minutes."]}}